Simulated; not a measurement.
{"formula": "Y3Ga5O12", "space_group": "Ia-3d", "property": "relaxed structure and ground state", "method": {"name": "revPBE+D3", "program": "dft", "in_general": "The crystal is relaxed with density functional theory in a plane-wave PAW code, using revPBE+D3, with spin. That is revPBE, a GGA functional, with the D3(BJ) correction for dispersion forces. DFT starts from a learned potential's guess (PET-MAD or PET-OMat) where that lies near the starting structure, and from the starting structure too where the guess goes far. A few collinear magnetic orders are tried wherever a moment survives, and the relaxation keeps the starting symmetry unless such an order lowers it. All this is at 0 K, for perfectly ordered crystals, without zero-point energy, spin–orbit coupling or a Hubbard U."}, "values": {"volume_Å3_per_atom": 11.75, "density_g_per_cm3": 5.71, "formation_energy_eV_per_atom": -2.543, "band_gap_eV": 3.57, "least_direct_gap_eV": 3.57, "magnetic_order": "none"}, "structure": {"cell": {"a": 12.34}, "sites": [["Y", "24c", 0.125, 0, 0.25], ["Ga", "16a", 0, 0, 0], ["Ga", "24d", 0.375, 0, 0.25], ["O", "96h", 0.0271, 0.0565, 0.6502]], "relaxed_in": "revPBE+D3", "starting_structure": "a measured one from the Crystallography Open Database", "before_relaxation": {"space_group": "Ia-3d", "cell": {"a": 12.273}, "sites": [["Y", "24c", 0.125, 0, 0.25], ["Ga", "16a", 0, 0, 0], ["Ga", "24d", 0.375, 0, 0.25], ["O", "96h", 0.0274, 0.0546, 0.6493]]}}, "measured": ["Measured at an unlisted temperature: a = 12.273 Å (Nakatsuka et al., Acta Crystallographica B, 1995; COD 2101373). The relaxed volume is 1.6% larger. In the measured cell, the relaxed fractional coordinates put every atom within 0.03 Å of its measured place."], "notes_on_the_results": {"notes": ["Relaxed Y₃Ga₅O₁₂: space group Ia-3d, 80 atoms in the primitive cell, 11.75 Å³ per atom, 5.71 g/cm³", "Neighbours: Y has 8 O (4 at 2.35 and 4 at 2.43 Å). Ga1 has 6 O at 2.01 Å [GaO₆ octahedron, angles 84 to 96°]. Ga2 has 4 O at 1.86 Å [GaO₄ tetrahedron, angles 99 to 115°]. O has 2 Ga at 1.86 and 2.01 Å (126° apart) and 2 Y at 2.35 and 2.43 Å. The shortest Y–Ga distance is 3.09 Å, Ga–Ga 3.45 Å and Y–Y 3.78 Å.", "Formation energy: −2.543 eV per atom, from hcp Y (space group P6_3/mmc), α-Ga (space group Cmce) and O₂ molecules.", "Magnetism: no moments survive from a start with parallel spins.", "Band gap (revPBE+D3): 3.57 eV, direct, at Γ."]}, "run_times": {"this_calculation": ["The learned potential PET-MAD, first guess at the structure, which DFT may not use (80 atoms): 13 s on 4 vCPUs (AMD EPYC).", "revPBE+D3 single point, 2 runs (80 atoms): 11 s (4×4×4 k-mesh) and 30 s (3×3×3 k-mesh, spin-polarised) on 16 vCPUs (AMD EPYC).", "revPBE+D3 relaxation (80 atoms, 3×3×3 k-mesh, 6 steps): 52 s on 16 vCPUs (AMD EPYC).", "revPBE+D3 single point with band energies, 2 runs (80 atoms, 3×3×3 k-mesh): 11 s (bands at 2 k-points) and 25 s (bands at 8 k-points) on 16 vCPUs (AMD EPYC).", "s-dftd3, D3 dispersion energies at several volumes (80 atoms): 1 s on 4 vCPUs (AMD EPYC).", "Together these used 35 vCPU-minutes."]}}